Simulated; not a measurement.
{"formula": "Ba3Pd4Bi2As2", "space_group": "P-3m1", "property": "relaxed structure and formation energy", "method": {"name": "r²SCAN+rVV10", "program": "our DFT code"}, "notes": ["A learned potential took the relaxation's first steps, and DFT finished it. No distortion of lower symmetry was looked for, except any that an order of spins or orbitals brings, so the crystal may be unstable against one.", "The values with spin–orbit coupling rest on a further run, with no atom moved. All the others leave it out. In our tests on six compounds, our DFT code and VASP differed by 0.01 eV per atom on average in the coupling's effect on the formation energy.", "The hull is built from a list of measured and predicted phases of these elements, in the same method. Most of those were relaxed by a learned potential and then loosely by DFT, which in a few left the potential's cell as it was.", "In our tests the cohesive energies of 22 transition metals missed by 0.4 eV per atom on average, and a compound carries its elements' errors in proportion.", "Without spin–orbit coupling, which lowers free atoms of Tl, Pb, Bi and Po, the cohesive energy is too high.", "The states at the Fermi level are averaged over about 0.1 eV.", "A label such as Ba1 counts that element's sites, in the structure's order.", "Our list of phases has no other structure of this formula, so none was compared."], "values": {"formation_energy_eV_per_atom": -0.809, "energy_above_hull_meV_per_atom": 95, "cohesive_energy_eV_per_atom": 4.05, "band_gap_eV": 0.0, "states_at_fermi_level_per_eV_per_atom": 0.46, "unenhanced_sommerfeld_coefficient_mJ_per_K2_per_mol_of_atoms": 1.08, "density_g_per_cm3": 7.8, "volume_Å3_per_atom": 27.19, "magnetic_order": "none", "formation_energy_with_spin_orbit_eV_per_atom": -0.796, "band_gap_with_spin_orbit_eV": 0.0, "states_at_fermi_level_with_spin_orbit_per_eV_per_atom": 0.51, "dimensions_of_bonding": 3, "is_polar": false, "nearest_neighbours_Å": {"Pd–As": 2.57, "Pd–Bi": 2.66, "Ba–As": 3.33, "Ba–Pd": 3.35}, "neighbours": {"Ba1": "6 Pd at 3.44 Å and 6 As at 3.46 Å [BaAs₆ octahedron, angles 80 to 100°]", "Ba2": "3 As at 3.33 Å, 3 Pd at 3.35 Å and 3 Bi at 3.62 Å", "Pd1": "3 As at 2.57 Å and 6 Ba (3 at 3.35 and 3 at 3.44 Å) [PdAs₃ trigonal plane]", "Pd2": "4 Bi (1 at 2.66 and 3 at 2.70 Å) and 3 Pd at 3.15 Å", "Bi": "4 Pd (1 at 2.66 and 3 at 2.70 Å) and 3 Ba at 3.62 Å", "As": "3 Pd at 2.57 Å and 6 Ba (3 at 3.33 and 3 at 3.46 Å)"}, "lowest_mixture_of_other_formulas": [{"formula": "BaPdAs", "space_group": "P-6m2", "share_of_atoms": 0.545, "formation_energy_eV_per_atom": -1.069, "structure_is_from": "the Materials Project"}, {"formula": "BaPd2Bi2", "space_group": "P2_1/m", "share_of_atoms": 0.455, "formation_energy_eV_per_atom": -0.706, "structure_is_from": "the Materials Project"}], "energy_above_that_mixture_meV_per_atom": 95}, "structure": {"cell": {"a": 4.444, "c": 17.486}, "sites": [["Ba", "1a", 0, 0, 0], ["Ba", "2c", 0, 0, 0.2542], ["Pd", "2d", "1/3", "2/3", 0.1313], ["Pd", "2d", "1/3", "2/3", 0.5524], ["Bi", "2d", "1/3", "2/3", 0.4004], ["As", "2d", "1/3", "2/3", 0.8672]], "relaxed_in": "r²SCAN+rVV10", "before_relaxation": {"source": "a calculated one from the Alexandria database", "space_group": "P-3m1", "cell": {"a": 4.499, "c": 17.811}, "sites": [["Ba", "1a", 0, 0, 0], ["Ba", "2c", 0, 0, 0.2522], ["Pd", "2d", "1/3", "2/3", 0.1309], ["Pd", "2d", "1/3", "2/3", 0.552], ["Bi", "2d", "1/3", "2/3", 0.4002], ["As", "2d", "1/3", "2/3", 0.8672]]}}, "notes_on_the_results": {"notes": ["Through its 6 As, Ba1 shares faces with 2 Ba, edges with 6 Ba and 6 Pd, and corners with 12 Ba (Ba–As–Ba 136°) and 6 Pd. Through its 3 As, Ba2 shares a face with 1 Ba, edges with 3 Pd, and corners with 12 Ba (Ba–As–Ba 84 to 136°) and 3 Pd. Through its 3 As, Pd1 shares edges with 6 Ba, and corners with 6 Ba and 6 Pd (Pd–As–Pd 120°). That count leaves out Bi.", "The formation energy is relative to bcc Ba, fcc Pd (ferromagnetic in r²SCAN+rVV10, unlike the real metal; the moments lower that metal by about 10 meV per Pd atom), rhombohedral Bi and grey As.", "No lower state came from starting with parallel or opposed spins."], "on_the_method": {"known_error": "On compounds with a large volume per atom in our tests, it missed measured formation enthalpies by 0.06 eV per atom and volumes by 1.7% on average. Its competing phases and elements may have used any of our builds. Put on one zero, their energies agreed within 0.13 meV per atom in nine of ten, but about one magnetic run in fifty ended in another state."}}, "run_times": {"relaxation_and_ground_state": ["The learned potential PET-MAD, first guess at the structure, which DFT may not use (11 atoms): 12 s on 4 vCPUs (Intel Xeon).", "Our DFT code, r²SCAN+rVV10 single point, 3 runs (11 atoms): from 16 s (128 k-points, light settings) to 26 s (144 k-points, light settings) on 4 vCPUs (Intel Xeon), summing to 68 s.", "Our DFT code, r²SCAN+rVV10 single point, 9 runs: from 5 s (11 atoms, 144 k-points, spin-polarised, light settings) to 37 s (22 atoms, 72 k-points, spin-polarised, light settings) on 16 vCPUs, summing to 96 s.", "Our DFT code, r²SCAN+rVV10 relaxation (11 atoms, 225 k-points, 6 steps): 8 s on 16 vCPUs (AMD EPYC).", "Our DFT code, r²SCAN+rVV10 single point with band energies (11 atoms, 225 k-points, bands at 111 k-points): 19 s on 16 vCPUs (Intel Xeon).", "Our DFT code, r²SCAN+rVV10 single point with density of states (11 atoms, 98 k-points, 784-point k-mesh for the density of states): 8 s on 16 vCPUs (AMD EPYC).", "Our DFT code, r²SCAN+rVV10+SOC single point with density of states (11 atoms, 98 k-points, 784-point k-mesh for the density of states): 25 s on 16 vCPUs (AMD EPYC).", "Together these used 47 vCPU-minutes."]}}